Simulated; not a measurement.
{"formula": "CaY2Pt", "space_group": "Cmcm", "property": "electric field gradients and quadrupole couplings", "method": {"name": "r²SCAN", "program": "dft", "known_error": "These runs use the DFT code's usual PAW data, as the ground state did."}, "notes": ["The gradients are for atoms at rest. Vzz is the tensor's principal value of largest size. A coupling is the size of eQVzz/h, for the isotope's tabulated quadrupole moment Q (Stone, IAEA, INDC(NDS)-0833, 2021).", "Spin–orbit coupling is left out, which can move the gradients at and beside Pt. In our tests it moved some heavy elements' by next to nothing, and Bi's in Bi₂Se₃ by over half.", "We haven't compared a gradient at Pt with measurement, so the known error doesn't cover it.", "The gradients are those of the magnetic state, whose order, uneven filling of the orbitals or slight distortion can give a site a gradient or an asymmetry that the structure's symmetry forbids. Where it makes a site's atoms differ, the largest is given. An NQR line leaves out the hyperfine field of that order, which would split it."], "caution": "Some of these results are doubtful; see the notes after them.", "structure": {"cell": {"a": 3.993, "b": 12.598, "c": 9.116}, "sites": [["Ca", "4c", 0, 0.0695, 0.25], ["Y", "8f", 0, 0.3535, 0.0607], ["Pt", "4c", 0, 0.7597, 0.25]], "relaxed_in": "r²SCAN", "starting_structure": "a calculated one from the Alexandria database"}, "values": {"sites": {"Ca": {"Vzz_1e21_V_per_m2": 2.16, "asymmetry": 0.34, "isotope": "43Ca", "quadrupole_coupling_size_MHz": 2.13, "highest_NQR_line_MHz": 0.451}, "Y": {"Vzz_1e21_V_per_m2": -2.67, "asymmetry": 0.64}, "Pt": {"Vzz_1e21_V_per_m2": 19.4, "asymmetry": 0.01, "Vzz_axis": "along a"}}}, "ground_state": {"method": "r²SCAN", "program": "dft", "energy_above_hull_meV_per_atom": 87, "magnetic_order": "ferromagnetic", "kind_of_order_is_decided_in_this_method": false}, "notes_on_the_results": {"notes": ["By Löwdin's projections in the DFT code, Pt's d orbitals hold 9.03 electrons, and dxy + dx²−y² − (dxz + dyz)/2 − dz² is −0.01, with z along the axis of Vzz. These counts move charge from anions to cations, so they compare only between sites with like neighbours, and to about 0.03 electron. A positive imbalance makes Vzz more positive, but uneven p orbitals, which aren't counted, often outweigh it.", "The gradient at Pt is what is left of large parts that cancel.", "At Ca and Y, a coarser mesh of k-points may change the gradient by up to a quarter, or by 0.04 × 10²¹ V/m² where it is small.", "The remaining notes are on the crystal's structure and ground state.", "DFT often gives a metal weak moments that the real one lacks, so this one's may not be real."]}, "run_times": {"this_property": ["r²SCAN single point with electric field gradients (8 atoms, 1,800 k-points, spin-polarised): 83 s on 16 vCPUs (Intel Xeon).", "r²SCAN single point with electric field gradients on a coarser k-mesh as a check (8 atoms, 864 k-points, spin-polarised): 1.9 min on 16 vCPUs (Intel Xeon).", "r²SCAN single point, 2 runs (8 atoms, 432 k-points, spin-polarised): 29 s to 1.7 min each on 16 vCPUs (AMD EPYC).", "Together these used 88 vCPU-minutes."]}}